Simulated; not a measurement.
{"formula": "PtAs2", "space_group": "Pnnm", "property": "orbital make-up of the electronic states", "method": {"name": "r²SCAN, with Löwdin's projections of the states", "program": "our DFT code", "known_error": "In our tests on 61 crystals, our DFT code and VASP agreed within 0.05 eV on a centre and 1 point on a share nine times in ten, but another choice of orbitals often changes a share by 10 to 60% of itself, and typically moves a centre by 0.1 eV, or by 0.3 for an early metal's d and 0.7 for a metal's p."}, "notes": ["Our DFT code projects the states on free atoms' orbitals, made orthogonal by Löwdin's method, and our own script averages over energy, so counts and shares are approximate.", "A shell's centre is the mean energy of the middle 80% of its filled states, over all its element's atoms, and its marks are the means around their 10% and 90% points. Its count includes its share of the bonds, so a formally empty shell has one too.", "Energies are from the Fermi level, and states are counted down to −12 eV, or −17 for As 4s and As 4p. A shell may have gaps between its marks, so its centre is a mean and needn't be a level. Weight in a distant band can pull a mark far out, and the centre too.", "Densities of states are of both spins, and are converged to about 5%, except beside narrow peaks and in dips. Those at the Fermi level are averaged over about 0.1 eV, so beside a steep edge they take in its tail.", "The rest of the states lies in shells that aren't named, such as most elements' outer s, or in no orbital, as between the atoms. Most metals' empty p shells aren't projected on, so their neighbours' counts and shares take in part of that weight.", "These states are calculated without spin–orbit coupling, which would split Pt 5d."], "caution": "The crystal's structure or ground state is in some doubt; see the notes after the results.", "structure": {"cell": {"a": 4.833, "b": 6.022, "c": 3.855}, "sites": [["Pt", "2a", 0, 0, 0], ["As", "4g", 0.2024, 0.3794, 0]], "relaxed_in": "r²SCAN", "starting_structure": "a calculated one from the Alexandria database"}, "values": {"filled_shells": {"Pt 5d": {"electrons_per_atom": 8.7, "centre_eV": -4.51, "lower_mark_eV": -6.5, "upper_mark_eV": -2.8}, "As 4s": {"electrons_per_atom": 1.7, "centre_eV": -11.53, "lower_mark_eV": -13.6, "upper_mark_eV": -5.6}, "As 4p": {"electrons_per_atom": 3.4, "centre_eV": -4.04, "lower_mark_eV": -7.9, "upper_mark_eV": -1.2}}, "states_at_the_fermi_level_per_eV_per_atom": 0.088, "mean_states_per_eV_per_atom_in_ranges_from_the_fermi_level": {"−1.5 to 0 eV": 0.28, "−0.3 to 0 eV": 0.11, "0 to 0.3 eV": 0.08, "0 to 1.5 eV": 0.28}, "shares_at_the_fermi_level_percent": {"As 4p": 60, "Pt 5d": 23, "As 4s": 13, "the rest": 5}, "states_at_the_fermi_level_per_eV_per_atom_of_its_element": {"Pt 5d": 0.06, "As 4s": 0.017, "As 4p": 0.08}}, "ground_state": {"method": "r²SCAN", "program": "our DFT code", "energy_above_hull_meV_per_atom": 36, "magnetic_order": "none"}, "notes_on_the_results": {"notes": ["Within 1.5 eV of the Fermi level the density of states, per eV and atom and averaged over about 0.1 eV, is highest (0.60) at the lower end of that range. Within 1.5 eV of the Fermi level it is lowest (0.079) at +0.10 eV.", "The remaining notes are on the crystal's structure and ground state.", "The crystal lies 36 meV per atom above another structure of this formula, a measured one (COD 9012408) in space group Pa-3."]}, "run_times": {"this_property": ["Our DFT code, r²SCAN single point with density of states (6 atoms, 432 k-points, 2,618-point k-mesh for the density of states): 22 s on 16 vCPUs (Intel Xeon)."]}}